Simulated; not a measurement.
{"step": "SiH3N(CH3)2* → SiH2N(CH3)2* + H*", "covered_by": "Si*, 18 in the cell, or 14.5 a nm²", "face": "tetragonal WSi₂(112)", "about": "Part of a network of reactions for the thermal atomic layer deposition of WSi2 on itself. The slab was cut from the crystal at rev-vdW-DF2's lattice (a = 3.226, c = 7.858 Å), and is 8.4 Å thick, with its lowest 57% of atoms held and Si outermost. In rev-vdW-DF2 it had the lowest surface energy of 19 endings of 9 low-index faces that aren't polar, each in its smallest cell, at chemical potentials midway between those of the film's equilibria with its two neighbouring solids. In rev-vdW-DF2's tests of this slab with Cl, CO and an adatom, a finer k-mesh than the energies' moved an energy of adsorption by up to 0.005 eV (0.3%), a wider cell (where the site was the same) by 0.04 eV (2.4%), and more held layers by 0.09 eV (5.5%), where the percentages are of those energies' mean size. Its outer atoms shift off their symmetric places, in patterns that lie within 0.02 eV a cell of one another. The film is taken to be this form of the crystal, though it may grow in another, or be amorphous.", "method": "Plane-wave PAW DFT in our DFT code. rev-vdW-DF2 made the structures and vibrations, from starts that learned potentials proposed, and r²SCAN+rVV10, optB88-vdW and RPBE are single points on those structures. optB88-vdW is close kin to rev-vdW-DF2, so their agreement shows little. RPBE has no dispersion, so it binds large fragments too weakly, to the slab and to each other. A star marks what is adsorbed. Energies are electronic, with no zero-point energy unless they say so. PET-MAD ran with D3 dispersion. The slab is W24Si60, with its lowest 48 atoms held, in a cell of 1.24 nm² by 27.5 Å, with a dipole correction. Its k-mesh is 2×2 shifted for structures and 3×3 for energies, which are extrapolated from a Gaussian smearing of 0.2 eV. Each energy had a search for lower electronic states. rev-vdW-DF2's also tested for a magnet, and the other methods have spin only where it found one. In a bond or a structure the slab's atoms are marked (s) and the layer's (l), and z is from the slab's highest atom under the layer alone. Atoms count as bonded within 1.22 times the sum of their covalent radii plus 0.1 Å, and hollows of different stacking aren't told apart. Wavenumbers are with the slab held still, so by the reduced mass the stretch of a bond to one of its atoms is too low, by up to about half where that atom is much the lighter. The layer is held still too, so the stretch of a heavy atom's bond to one of its light atoms can be several times too low. The layer serves as the surface. Its atoms stay near their places in the lowest arrangement found in which all touch the slab, and none of the slab's moves by over about 1.8 Å. Each energy is taken against that layer alone. Whatever the equation names is added to the whole layer. Whether such a layer would form, or last at a process's temperature, isn't tested here. Each reactant and product is at its lowest found, in a cell of its own with the whole layer. But SiH3N(CH3)2* was sought by landing the free molecule, so a lower form may lie behind a barrier. A path may pass through such a form, and the values still count from the given one.", "the_layer_alone_in_rev-vdW-DF2": {"copies_by_their_bonds": {"Si to 1 Si": 7, "Si to 2 Si and 1 W": 6, "Si to 2 Si": 2, "Si to 1 Si and 1 W": 1, "Si to 3 Si and 1 W": 1, "Si to 3 Si": 1}, "contacts_of_bonding_length_between_copies": {"Si–Si": 27}, "it_rebuilds_the_face": "It moves atoms of the slab by up to about 1.4 Å."}, "search": "The learned potential PET-MAD began 18 scans and 40 guesses with the bonds half made, and refined the lowest. DFT tried 3 of its lowest paths, and a lower one may exist. Moves between sites are taken to be faster than the step.", "known_errors": ["Against 15 barriers of small molecules on Ru, Rh, Ir and NiAl, derived from measurements (three are those of functionals that match molecular beams, one of them RPBE), the mean absolute error was 0.41 eV (46% of the mean size) in rev-vdW-DF2, 0.50 (55%) in r²SCAN+rVV10, 0.35 (39%) in optB88-vdW and 0.16 (18%) in RPBE. On average rev-vdW-DF2 put the 7 from the gas 0.56 eV (77%) too low, the 5 splittings on the surface 0.29 eV (31%) too low and the 3 recombinations 0.28 eV (22%) too high. In rev-vdW-DF2, 29 differences between them of over 0.2 eV (0.87 on average) were 58% off, and 86% had the right sign. So rev-vdW-DF2 missed our pass mark (0.2 eV and 25%, with differences under 50% off and 85% right in sign). RPBE met it. Trends between faces are barely tested. No measured case had a halogen, a precursor or a large ligand, or was on Mo or a silicide.", "That check is of clean faces. Among spectators only two values were checked, water's binding among O on Ru and CO's barrier to burning among O on Rh (with 0.44 of a layer, against the measured 0.5), and the mean absolute error was 0.18 eV (20% of the mean size) in rev-vdW-DF2, 0.33 (37%) in r²SCAN+rVV10, 0.18 (21%) in optB88-vdW and 0.27 (30%) in RPBE. These are too few for a pass.", "A lower arrangement may exist. A fragment that is no step's reactant has seldom had such a start.", "Of 161 random states and tops on covered faces, a search twice as long from another seed found one lower by over 0.1 eV for 29 (18%), by 1.12 eV at most, and only a higher one for 25. It found one for 1 of the 2 that had none.", "In 14 random cases with no spin in the narrower cells, VASP's r²SCAN+rVV10 gave the saddles' heights over their two ends within 0.008 eV of this program's on average (1.0% of their mean size), and 0.04 eV at worst."], "outcome": "The top is a saddle that was converged on DFT's forces, with a negative curvature along its mode. DFT relaxations from its two sides gave the structures before and after it. Those could stop at 0.05 eV/Å, so either may be a shelf and no true minimum.", "top_above_the_reactants_eV": {"covered": {"rev-vdW-DF2": 0.75, "r²SCAN+rVV10": 0.81, "optB88-vdW": 0.8, "RPBE": 0.78, "range": "0.06 eV, 8% of their mean size (0.06 eV without RPBE)"}, "clean": {"rev-vdW-DF2": 0.35, "r²SCAN+rVV10": 0.39, "optB88-vdW": 0.41, "RPBE": 0.39}}, "top_above_the_free_molecule_eV": {"covered": {"rev-vdW-DF2": -0.39, "r²SCAN+rVV10": -0.47, "optB88-vdW": -0.41, "RPBE": 0.67, "range": "1.14 eV, 235% of their mean size (0.08 eV without RPBE)", "signs": "differ, but only by RPBE's"}, "clean": {"rev-vdW-DF2": -0.96, "r²SCAN+rVV10": -1.04, "optB88-vdW": -0.92, "RPBE": 0.15}}, "rise_of_the_top_from_the_clean_face_eV": {"rev-vdW-DF2": 0.57, "r²SCAN+rVV10": 0.57, "optB88-vdW": 0.51, "RPBE": 0.53, "range": "0.06 eV, 11% of their mean size (0.06 eV without RPBE)", "signs": "agree"}, "rates": {"about": "By transition-state theory, at kT/h over the highest in free energy of the top and the two sides, with no tunnelling, diffusion or count of equivalent paths. Where two fragments meet, a constant is per site, and is to be multiplied by both coverages. The adsorbate's atoms vibrate harmonically on a rigid slab, with imaginary modes and those under 50 cm⁻¹ raised to that, which understates the entropy of what is loosely bound. They leave out the layer's own vibrations and the entropy of its arrangements. The products apart have no energy here, so no rise to them is counted.", "°C": [200, 300, 400], "forward": {"rev-vdW-DF2_zero_point_change_to_the_top_eV": -0.11, "rev-vdW-DF2_prefactor_over_the_top_at_300_°C_per_s": "2.7e+12", "log10_rate_constant_per_s": {"rev-vdW-DF2": [5.5, 6.8, 7.6], "r²SCAN+rVV10": [4.9, 6.3, 7.2], "optB88-vdW": [5.0, 6.3, 7.2], "RPBE": [5.2, 6.5, 7.4], "range": [0.6, 0.5, 0.4], "range_without_RPBE": [0.6, 0.5, 0.4]}}, "from_the_gas": {"about": "Of an ideal gas that is trapped at every collision, and then either leaves or takes this step, on 15 sites a nm².", "collisions_per_site_and_s_at_10_Pa": [9300.0, 8500.0, 7800.0], "log10_chance_per_collision": {"rev-vdW-DF2": [-1.4, -2.0, -2.5], "r²SCAN+rVV10": [-0.7, -1.4, -1.9], "optB88-vdW": [-1.2, -1.9, -2.3], "RPBE": [-12.7, -11.4, -10.5], "range": [12.0, 10.0, 8.6], "range_without_RPBE": [0.7, 0.6, 0.6]}}}, "in_rev-vdW-DF2": {"apart": {"SiH3N(CH3)2*": "N to 1 Si", "H*": "H to 1 Si"}, "along_the_path": {"before": {"eV_against_the_top_on_the_structures_mesh": -0.73, "parting_Si10–H11_Å": 1.48, "bonded": "N to 1 Si"}, "top": {"eV_against_the_top_on_the_structures_mesh": 0.0, "parting_Si10–H11_Å": 1.69, "bonded": "N to 1 Si; Si to 1 Si"}, "after": {"eV_against_the_top_on_the_structures_mesh": -1.35, "parting_Si10–H11_Å": 3.28, "bonded": "N to 1 Si; Si to 1 Si; H to 1 Si"}}, "at_the_top": {"bonds_to_the_slab_Å": {"N5–Si(l)": [1.95], "Si10–Si(l)": [2.75]}, "own_bonds_Å": {"C1–N5": 1.49, "N5–C6": 1.49, "N5–Si10": 1.89, "Si10–H11": 1.69, "Si10–H12": 1.51, "Si10–H13": 1.51}, "bader_charge_e": -0.37, "bader_charges_e": {"C1": 0.27, "N5": -1.5, "C6": 0.28, "Si10": 2.1}, "work_function_eV": {"the_layer_alone": 4.77, "with_it": 3.92}, "wavenumbers_cm-1": "561i 74 91 103 199 211 230 243 267 319 352 444 460 558 648 763 834 879 960 999 1057 1080 1106 1150 1204 1383 1410 1427 1430 1446 1448 2021 2059 2928 2931 2999 3003 3024 3028", "structure_Å": "C1 0.00 0.00 5.06; H2 -0.99 0.31 4.71; H3 0.11 0.29 6.12; H4 0.10 -1.09 4.96; N5 1.06 0.67 4.26; C6 2.39 0.26 4.79; H7 3.19 0.75 4.21; H8 2.48 0.56 5.84; H9 2.49 -0.83 4.70; Si10 0.81 2.54 4.16; H11 -0.67 2.28 3.38; H12 2.27 2.94 4.14; H13 0.36 2.92 5.55; Si(l) 0.86 0.21 2.37; Si(l) 0.95 3.25 1.51"}}, "notes": ["SiH3N(CH3)2* is taken as it lands from the gas, with no full bond from its Si to the slab. A form with one may be much lower, and may be the one in which it lands on another face.", "The two faces' tops are bound in unlike ways, so their difference includes a change of path."], "notes_on_the_results": {"doubts": ["H* moves an atom of the slab or the layer by 1.5 Å, so it doesn't simply lie on the face as that was cut."]}, "run_times": ["a search for a fragment's layers with the learned potential PET-MAD (113 atoms): 3,032 s on 16 vCPUs (AMD EPYC).", "anneals by molecular dynamics, and relaxations with a learned potential, and not DFT (102 atoms): 103 s on one shared H100.", "relaxations with a learned potential, and not DFT (102 atoms): 2 s on one shared H100.", "rev-vdW-DF2 relaxation of a slab in our DFT code, 5 runs (102 atoms): 54 to 123 s each on 16 vCPUs (AMD EPYC).", "rev-vdW-DF2 single point on a slab in our DFT code, with a search for lower electronic states, 4 runs (102 to 115 atoms): 28 to 310 s each on 16 vCPUs (AMD EPYC).", "a search for a fragment's poses with the learned potential PET-MAD (115 atoms): 1,182 s on 16 vCPUs (Intel Xeon).", "a search for a step's saddles with the learned potential PET-MAD (115 atoms): 2,365 s on 16 vCPUs (AMD EPYC).", "rev-vdW-DF2 search for a saddle and its ends in our DFT code, with the learned potential PET-MAD choosing the steps (115 atoms): 972 s on 16 vCPUs (AMD EPYC).", "r²SCAN+rVV10 single point on a slab in our DFT code, with a search for lower electronic states, 2 runs (102 to 115 atoms): 154 to 171 s each on 16 vCPUs (AMD EPYC).", "optB88-vdW single point on a slab in our DFT code, with a search for lower electronic states, 2 runs (102 to 115 atoms): 45 to 56 s each on 16 vCPUs (AMD EPYC).", "RPBE single point on a slab in our DFT code, with a search for lower electronic states, 2 runs (102 to 115 atoms): 36 to 51 s each on 16 vCPUs (AMD EPYC).", "rev-vdW-DF2 force constants of an adsorbate by finite differences in our DFT code, 3 runs (115 atoms): 416 to 585 s each on 16 vCPUs (AMD EPYC, Intel Xeon)."]}